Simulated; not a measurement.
{"formula": "LaH2I", "space_group": "R-3m", "property": "effective masses", "method": {"name": "r²SCAN+rVV10 without spin–orbit coupling or phonons, as the bare bands' conductivity masses, averaged over each edge's carriers at 300 K", "program": "The DFT code and BoltzTraP2 26.3.1", "known_error": "In our tests against HSE06 with spin–orbit coupling, r²SCAN's mean masses were 8% off for the electrons of 12 semiconductors and 13% off for the holes of nine, which were mostly too light."}, "notes": ["A carrier's mass is the harmonic mean over directions.", "The distance to the next band is the least at one k-point, among the states within 0.1 eV of the edge.", "Spin–orbit coupling on its heavy atoms can change the masses markedly.", "Values are capped at 50 mₑ. A heavier mass is only rough, and the interpolation's noise can make it far too light.", "Coordinates of k are in the reciprocal axes of the conventional cell.", "The remaining notes are on the crystal's structure and ground state.", "The gap in r²SCAN+rVV10 is typically 20 to 30% too narrow, by our tests."], "values": {"electron_mass_mₑ": 2.0, "electron_masses_by_direction_mₑ": {"in the ab plane": 1.5, "along c": 6.4}, "electron_density_of_states_mass_mₑ": 4.9, "effective_density_of_conduction_states_at_300_K_per_cm3": 2.7e+20, "conduction_bottom_at": "near k = (0.31, 0.34, 1)", "distance_to_the_next_conduction_band_eV": 0.81, "hole_mass_mₑ": 1.3, "hole_masses_by_direction_mₑ": {"in the ab plane": 0.88, "along c": "over 50"}, "hole_density_of_states_mass_mₑ": 2.0, "effective_density_of_valence_states_at_300_K_per_cm3": 7.2e+19, "valence_top_at": "Γ", "distance_to_the_next_valence_band_eV": 0.42}, "structure": {"cell": {"a": 4.104, "c": 34.083}, "sites": [["La", "6c", 0, 0, 0.1163], ["H", "6c", 0, 0, 0.1876], ["H", "6c", 0, 0, 0.4552], ["I", "6c", 0, 0, 0.2827]], "relaxed_in": "r²SCAN+rVV10", "starting_structure": "a calculated one, made by putting other elements into a structure from the Materials Project or the Crystallography Open Database and relaxing it with the learned potential PET-OMat"}, "ground_state": {"method": "r²SCAN+rVV10", "program": "dft", "energy_above_hull_meV_per_atom": 0, "magnetic_order": "none"}, "notes_on_the_results": {"notes": ["Holes, whose edge lies at Γ: 0.88 mₑ in the ab plane and 60 along c, with a harmonic mean of 1.31. Their density-of-states mass, with all bands and valleys, is 2.02 mₑ. At the edge's own wavevector, the next band lies 0.52 eV lower. Among the states within 0.1 eV of the edge, that vertical distance falls to about 0.42 eV."]}, "run_times": {"this_property": ["r²SCAN+rVV10 single point with band energies, 2 runs (8 atoms, 64 k-points): 5 s (bands at 1 k-point) and 7 s (bands at 48 k-points) on 4 vCPUs (Intel Xeon).", "r²SCAN+rVV10 single point with band energies, 4 runs (8 atoms, 64 k-points): from 6 s (bands at 202 k-points) to 16 s (bands at 320 k-points) on 16 vCPUs, summing to 38 s.", "BoltzTraP2, band interpolation and Boltzmann transport (8 atoms, 2 bands, 454 irreducible k-points): 5 s on 4 vCPUs (AMD EPYC).", "Together these used 11 vCPU-minutes."]}}